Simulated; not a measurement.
{"formula": "Sr2Au3Sn6", "space_group": "P-62m", "property": "orbital make-up of the electronic states", "method": {"name": "r²SCAN, with Löwdin's projections of the states", "program": "our DFT code", "known_error": "In our tests on 61 crystals, our DFT code and VASP agreed within 0.05 eV on a centre and 1 point on a share nine times in ten, but another choice of orbitals often changes a share by 10 to 60% of itself, and typically moves a centre by 0.1 eV, or by 0.3 for an early metal's d and 0.7 for a metal's p."}, "notes": ["Our DFT code projects the states on free atoms' orbitals, made orthogonal by Löwdin's method, and our own script averages over energy, so counts and shares are approximate.", "A shell's centre is the mean energy of the middle 80% of its filled states, over all its element's atoms, and its marks are the means around their 10% and 90% points. Its count includes its share of the bonds, so a formally empty shell has one too.", "Energies are from the Fermi level, and states are counted down to −12 eV, or −17 for Sn 5s and Sn 5p. A shell may have gaps between its marks, so its centre is a mean and needn't be a level. Weight in a distant band can pull a mark far out, and the centre too.", "Densities of states are of both spins, and are converged to about 5%, except beside narrow peaks and in dips. Those at the Fermi level are averaged over about 0.1 eV, so beside a steep edge they take in its tail.", "The rest of the states lies in shells that aren't named, such as most elements' outer s, or in no orbital, as between the atoms. Most metals' empty p shells aren't projected on, so their neighbours' counts and shares take in part of that weight.", "The empty d shell of Sr is projected on for the shares, and not for the counts.", "The d shell of Sr is wide enough to take in part of the neighbours' states, so its weight at the Fermi level can be too high.", "These states are calculated without spin–orbit coupling, which would split Au 5d and Sn 5p.", "The remaining notes are on the crystal's structure and ground state.", "r²SCAN puts grey tin, the reference for Sn, about 0.1 eV per atom too far below white tin, the metal (against the real difference in Mehl et al., arXiv:2010.07168). So a metal's formation energy can be about 0.1 eV too high for each Sn atom, as our fit to measured intermetallics also finds, with a wide scatter. That changes its energy above the hull only where elemental Sn is a competing phase."], "structure": {"cell": {"a": 8.435, "c": 4.829}, "sites": [["Sr", "2c", "1/3", "2/3", 0], ["Au", "3g", 0.3593, 0, 0.5], ["Sn", "3f", 0.2059, 0, 0], ["Sn", "3g", 0.6777, 0, 0.5]], "relaxed_in": "r²SCAN", "starting_structure": "a calculated one from the Alexandria database"}, "values": {"filled_shells": {"Au 5d": {"electrons_per_atom": 9.6, "centre_eV": -5.43, "lower_mark_eV": -6.4, "upper_mark_eV": -4.1}, "Sn 5s": {"electrons_per_atom": 1.6, "centre_eV": -7.43, "lower_mark_eV": -10.3, "upper_mark_eV": -2.2}, "Sn 5p": {"electrons_per_atom": 2.8, "centre_eV": -3.34, "lower_mark_eV": -7.4, "upper_mark_eV": -0.8}}, "states_at_the_fermi_level_per_eV_per_atom": 0.35, "mean_states_per_eV_per_atom_in_ranges_from_the_fermi_level": {"−1.5 to 0 eV": 0.33, "−0.3 to 0 eV": 0.29, "0 to 0.3 eV": 0.42, "0 to 1.5 eV": 0.49}, "shares_at_the_fermi_level_percent": {"Sn 5p": 52, "Sr 4d": 16, "Sn 5s": 15, "Au 5d": 7, "the rest": 10}, "states_at_the_fermi_level_per_eV_per_atom_of_its_element": {"Sr 4d": 0.31, "Au 5d": 0.093, "Sn 5s": 0.095, "Sn 5p": 0.34}}, "ground_state": {"method": "r²SCAN", "program": "our DFT code", "energy_above_hull_meV_per_atom": 77, "magnetic_order": "none"}, "notes_on_the_results": {"notes": ["Within 1.5 eV of the Fermi level the density of states, per eV and atom and averaged over about 0.1 eV, is highest (0.83) at +1.30 eV. Within 1.5 eV of the Fermi level it is lowest (0.27) at −1.20 eV."]}, "run_times": {"this_property": ["Our DFT code, r²SCAN single point with density of states, 2 runs (11 atoms, 200 k-points, 1,134-point k-mesh for the density of states): 37 to 45 s each on 16 vCPUs (AMD EPYC).", "Of these, the runs added for the analysis of the shells (methods run: r²SCAN) used 9.9 vCPU-minutes.", "Of these, the runs added for the analysis of the Fermi level (methods run: r²SCAN) used 12 vCPU-minutes.", "A calculation may also rest on runs that weren't added for it."]}}